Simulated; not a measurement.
{"material": "amorphous In₅₇Sn₄₃ oxide", "family": "amorphous oxide semiconductors", "design": {"base": "Sn", "second": "In", "second_percent": 57, "third": null, "third_percent": 0, "fourth": null, "fourth_percent": 0}, "nominal_atomic_percent": {"In": 20.99, "O": 63.17, "Sn": 15.84}, "method": "One cell of this glass, which learned potentials quenched from the melt and DFT then relaxed. One cell's values scatter about the glass's. Springs kept the hot anions from pairing. So fast a quench leaves more disorder than a real glass has, and the composition may really crystallise or unmix. VASP then calculated the cells in r²SCAN+rVV10 at one k-point, without spin. A cell counts as relaxed if no force is over 0.15 eV/Å. A learned potential proposes how the ions follow a strain or a field, and directions in which it slides are pinned. That can leave one cell's modulus a fifth too high. The moduli are Voigt's averages, an upper bound. Neighbours are counted within 1.32 times the cation's usual distance to its three nearest anions, and their means are over the cations. The mean bond length averages each kind of bond's median. The formation energy is from the elements' crystals and molecules, whose runs had their own cutoff and k-meshes, with no correction. The electrons' responses are plain r²SCAN's. ε∞ is from our DFT code, by perturbation theory on a 3×3×3 mesh, with the cells as VASP had relaxed them. The ions' part of κ is VASP's, with Born charges from a finite field at one k-point. The spectrum is VASP's, of independent electrons on a 3×3×3 mesh, with the empty bands raised by HSE06's shift. Tauc's line is fitted where α is 30,000 to 200,000 per cm, and no gap is given where it ends well below the cells' lowest transitions. The index is at 633 nm, from our DFT code's ε∞, with that spectrum's dispersion.", "check_against_measurements": {"summary": "Against measurements on dense films and bulk glasses of oxides and oxynitrides, this method's mean error, and its root-mean-square error in a change, were: density 1% low and 5% (45 cases); Young's modulus 18% low and 21% (29 cases); index 1% high and 3% (34 cases); dielectric constant κ 3% low and 37% (76 cases); Tauc gap 13% low and 23% (31 cases, and 1 with no value). Over amorphous materials of all sorts, they were 1% high and 2% for 50 bond lengths, and 1% high and 13% for 53 coordination numbers. No formation energy or thermal conductivity was compared. Those cases had ε∞ from VASP's finite field at one k-point, so the index and κ with our DFT code's ε∞ haven't been compared with measurements.", "properties": {"density": {"bar": "met", "least_change_taken_as_resolved": "12%"}, "Young's modulus": {"bar": "missed, with an error in a change of 21% (23% among films), against a bar of 11% and 64% for predicting no change", "least_change_taken_as_resolved": "26%"}, "refractive index": {"bar": "missed, with an error in a change of 4.1% among films, against a bar of 3.5% and 19% for predicting no change", "least_change_taken_as_resolved": "7%"}, "dielectric constant κ": {"bar": "missed, with an error in a change of 37% (45% among films), against a bar of 15% and 90% for predicting no change", "least_change_taken_as_resolved": "57%"}, "mean bond length": {"bar": "missed, with an error in a change of 2.7% among films, against a bar of 2% and 22% for predicting no change", "least_change_taken_as_resolved": "4%"}, "mean coordination number": {"bar": "missed, with an error in a change of 13% (15% among films), against a bar of 10% and 69% for predicting no change", "least_change_taken_as_resolved": "17%"}}}, "atoms_in_the_cell": {"In": 20, "O": 62, "Sn": 16}, "density_g_per_cm3": 6.626, "youngs_modulus_gpa": 100.569, "mean_coordination": 5.75, "mean_bond_length_angstrom": 2.12, "formation_energy_ev_per_atom": -1.754, "static_dielectric_constant": 14.894, "refractive_index": 2.146, "bulk_modulus_gpa": 89.853, "shear_modulus_gpa": 38.284, "electronic_dielectric_constant": 4.335, "hse06_gap_between_levels_at_gamma_ev": 2.2, "failures": [], "structure_from_the_learned_potential": {"cubic_cell_side_angstrom": 10.939, "positions_angstrom": {"In": [[7.097, 0.136, 4.431], [2.969, 8.102, 10.464], [8.813, 10.896, 7.875], [9.535, 3.507, 9.002], [0.646, 3.043, 3.521], [1.453, 5.343, 7.918], [4.469, 0.01, 7.197], [1.066, 3.736, 0.226], [3.948, 1.895, 4.646], [3.297, 2.141, 9.335], [6.44, 2.858, 2.062], [3.711, 3.96, 1.787], [1.41, 7.434, 5.174], [4.566, 5.254, 9.942], [3.894, 7.423, 7.222], [7.905, 9.136, 1.605], [6.761, 7.412, 4.599], [6.687, 6.226, 1.439], [1.308, 2.189, 6.81], [7.279, 1.306, 10.23]], "O": [[0.515, 9.195, 4.163], [1.759, 9.629, 9.676], [0.291, 10.714, 1.456], [8.837, 10.13, 3.383], [5.634, 1.531, 0.563], [7.422, 4.109, 6.178], [7.606, 4.514, 2.536], [10.113, 9.164, 6.809], [5.146, 1.59, 8.477], [10.517, 10.787, 9.038], [7.614, 7.807, 8.005], [4.597, 9.5, 10.432], [7.659, 7.455, 2.798], [2.505, 0.65, 7.944], [10.253, 2.641, 1.731], [2.822, 5.934, 6.112], [8.42, 3.067, 10.768], [4.005, 6.667, 0.788], [1.276, 7.559, 0.544], [5.736, 9.837, 2.267], [2.041, 8.514, 6.901], [2.368, 3.49, 8.011], [10.495, 3.423, 7.076], [4.907, 3.308, 3.4], [2.076, 2.742, 4.984], [10.592, 1.171, 3.872], [9.863, 8.256, 1.264], [8.404, 0.106, 0.703], [5.539, 6.388, 6.129], [2.972, 5.147, 3.379], [10.146, 4.382, 4.121], [8.004, 2.0, 8.278], [5.51, 6.786, 8.92], [8.566, 0.23, 5.887], [5.865, 1.185, 5.853], [0.528, 2.156, 9.942], [1.951, 2.944, 1.93], [3.946, 0.641, 2.882], [8.386, 6.593, 5.812], [4.985, 9.085, 7.77], [2.873, 0.861, 0.049], [2.92, 6.522, 8.963], [8.584, 5.824, 0.197], [10.544, 7.687, 9.134], [5.268, 6.293, 3.433], [6.926, 7.988, 0.16], [5.993, 9.366, 4.908], [3.491, 10.876, 5.365], [5.565, 4.513, 0.785], [0.165, 4.965, 9.617], [0.404, 0.374, 6.448], [7.686, 1.595, 3.075], [2.968, 9.113, 2.05], [7.222, 10.423, 9.11], [0.054, 6.235, 6.489], [3.508, 8.022, 4.473], [8.836, 5.355, 8.017], [4.619, 3.488, 6.055], [5.962, 4.279, 8.508], [10.93, 5.21, 1.3], [3.169, 3.859, 10.616], [1.328, 7.075, 3.115]], "Sn": [[6.888, 5.844, 7.588], [10.226, 10.487, 4.996], [10.407, 6.752, 10.886], [1.012, 9.93, 7.814], [6.246, 8.678, 9.37], [9.451, 0.864, 2.233], [9.386, 4.694, 5.876], [9.523, 7.354, 7.494], [4.238, 9.773, 3.833], [4.432, 10.851, 1.023], [3.322, 7.038, 2.647], [0.909, 0.299, 10.579], [4.341, 5.069, 4.894], [0.684, 8.75, 2.14], [6.262, 2.745, 7.153], [9.156, 4.286, 1.394]]}}, "structure_relaxed_by_dft": {"cubic_cell_side_angstrom": 10.914, "positions_angstrom": {"In": [[7.068, 0.113, 4.399], [2.986, 8.083, 10.422], [8.799, 10.897, 7.856], [9.501, 3.51, 8.989], [0.663, 3.05, 3.508], [1.454, 5.324, 7.893], [4.465, 0.003, 7.186], [1.059, 3.712, 0.218], [3.935, 1.886, 4.643], [3.303, 2.13, 9.314], [6.453, 2.873, 2.068], [3.707, 3.925, 1.775], [1.381, 7.412, 5.157], [4.558, 5.231, 9.916], [3.882, 7.399, 7.182], [7.901, 9.127, 1.591], [6.738, 7.394, 4.591], [6.661, 6.226, 1.426], [1.295, 2.185, 6.802], [7.238, 1.322, 10.209]], "O": [[0.54, 9.195, 4.146], [1.768, 9.602, 9.653], [0.293, 10.693, 1.45], [8.831, 10.104, 3.373], [5.606, 1.541, 0.586], [7.409, 4.1, 6.158], [7.589, 4.542, 2.561], [10.123, 9.114, 6.757], [5.158, 1.579, 8.478], [10.473, 10.711, 9.039], [7.597, 7.815, 7.967], [4.608, 9.49, 10.43], [7.631, 7.456, 2.791], [2.5, 0.641, 7.931], [10.241, 2.645, 1.716], [2.804, 5.905, 6.08], [8.378, 3.078, 10.768], [4.014, 6.653, 0.783], [1.294, 7.542, 0.534], [5.737, 9.853, 2.298], [2.038, 8.482, 6.879], [2.37, 3.48, 7.996], [10.457, 3.422, 7.047], [4.905, 3.3, 3.404], [2.074, 2.75, 4.983], [10.588, 1.179, 3.869], [9.851, 8.241, 1.257], [8.382, 0.124, 0.7], [5.529, 6.363, 6.118], [2.949, 5.115, 3.357], [10.103, 4.366, 4.077], [7.994, 2.016, 8.256], [5.518, 6.77, 8.922], [8.527, 0.193, 5.87], [5.852, 1.172, 5.841], [0.494, 2.144, 9.897], [1.956, 2.906, 1.916], [3.891, 0.644, 2.884], [8.378, 6.579, 5.777], [4.949, 9.055, 7.776], [2.858, 0.857, 0.049], [2.925, 6.497, 8.932], [8.575, 5.823, 0.202], [10.537, 7.666, 9.096], [5.244, 6.274, 3.419], [6.917, 7.981, 0.156], [5.956, 9.333, 4.919], [3.462, 10.846, 5.367], [5.56, 4.493, 0.779], [0.165, 4.954, 9.59], [0.369, 0.384, 6.466], [7.689, 1.608, 3.09], [2.966, 9.094, 2.05], [7.203, 10.419, 9.09], [0.049, 6.206, 6.463], [3.491, 7.988, 4.47], [8.805, 5.358, 8.021], [4.609, 3.473, 6.054], [5.945, 4.26, 8.49], [0.016, 5.208, 1.301], [3.155, 3.847, 10.587], [1.311, 7.045, 3.098]], "Sn": [[6.868, 5.834, 7.584], [10.209, 10.469, 4.983], [10.401, 6.74, 10.855], [1.007, 9.888, 7.799], [6.243, 8.671, 9.343], [9.439, 0.874, 2.229], [9.361, 4.688, 5.84], [9.499, 7.337, 7.467], [4.203, 9.748, 3.837], [4.414, 10.84, 1.038], [3.308, 7.007, 2.636], [0.902, 0.295, 10.544], [4.322, 5.04, 4.877], [0.691, 8.736, 2.13], [6.254, 2.735, 7.133], [9.146, 4.304, 1.423]]}}, "run_times": ["melt and quench on the learned potential PET-MAD-S 1.6 (98 atoms): 10,364 s on 4 vCPUs (Intel Xeon).", "r²SCAN response to a field in our DFT code, 4 runs (98 to 103 atoms): 29 to 44 s each on one H100."]}